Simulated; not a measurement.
{"formula": "AgMgSnSe4", "space_group": "Imma", "property": "Bader charges", "method": {"name": "r²SCAN+rVV10, with Bader's analysis of the density", "program": "our DFT code", "known_error": "In our tests on over 100 crystals, our DFT code's and VASP's mean charges of an element differed by 0.01 e in the median, and by about 0.3 e at most, in perchlorates, where our DFT code's match a calculation with all the electrons."}, "notes": ["Sites are numbered by element in the order of the structure's list, and are given only where an element's atoms differ by 0.05 e or more.", "A Bader charge is not an oxidation state: in a salt it's usually smaller, and in an alloy it also counts how the atoms share the space.", "Our own script averages the atoms' charges, and gives any maximum of the density on a bond between two like atoms of a non-metal or metalloid to those atoms.", "Electrons between the atoms, as in an electride, count as an atom's unless the density has a maximum there.", "The values leave out spin–orbit coupling."], "structure": {"cell": {"a": 8.271, "b": 8.359, "c": 9.645}, "sites": [["Ag", "4e", 0, 0.25, 0.5918], ["Mg", "4a", 0, 0, 0], ["Sn", "4c", 0.25, 0.25, 0.25], ["Se", "8h", 0, 0.033, 0.2775], ["Se", "8i", 0.2033, 0.25, -0.0223]], "relaxed_in": "r²SCAN+rVV10", "starting_structure": "a calculated one from the Alexandria database"}, "values": {"mean_charges_e": {"Ag": 0.43, "Mg": 1.67, "Sn": 1.35, "Se": -0.86}, "charges_of_unlike_sites_e": {"Se1": -0.83, "Se2": -0.89}, "mean_basin_volumes_Å3": {"Ag": 20.5, "Mg": 5.9, "Sn": 17.3, "Se": 30.7}}, "ground_state": {"method": "r²SCAN+rVV10", "program": "our DFT code", "energy_above_hull_meV_per_atom": 98, "magnetic_order": "none"}, "run_times": {"this_property": ["Our DFT code, r²SCAN+rVV10 single point with Bader charges (14 atoms, 288 k-points): 24 s on 16 vCPUs (AMD EPYC)."]}}